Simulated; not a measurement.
{"formula": "CsLiHfSe3", "space_group": "P2_1/m", "property": "refractive index and optical absorption", "method": {"name": "r²SCAN+rVV10 by independent particles, moved to HSE06's gap, without excitons, local fields, phonons or spin–orbit coupling", "program": "dft", "known_error": "In our tests on 54 crystals with direct gaps over 1.2 eV, it missed the refractive index measured below the gap by 3% on average, while Abbe numbers were about a quarter too high, and absorption near the edge was often only half the measured."}, "notes": ["The onsets share the error of HSE06's gap. In our tests on 150 semiconductors to which it gave 1 to 4 eV, HSE06 missed the measured gap by 0.3 eV on average, and was up to about 1 eV too narrow in ionic ones.", "The remaining notes are on the crystal's structure and ground state.", "The gap in r²SCAN+rVV10 is typically 20 to 30% too narrow, by our tests.", "With spin–orbit coupling a gap in r²SCAN+rVV10 is usually too narrow, so it needn't be nearer the real one than the gap without."], "caution": "Some of these results are doubtful; see the notes after them.", "structure": {"cell": {"a": 9.231, "b": 3.969, "c": 9.953, "beta": 112.6}, "sites": [["Cs", "2e", 0.2296, 0.25, 0.2663], ["Li", "2e", 0.075, 0.25, 0.6032], ["Hf", "2e", 0.68, 0.25, 0.1532], ["Se", "2e", 0.1348, 0.25, 0.8706], ["Se", "2e", 0.5259, 0.25, 0.8569], ["Se", "2e", 0.7829, 0.25, 0.4337]], "relaxed_in": "r²SCAN+rVV10", "starting_structure": "a calculated one from the Open Quantum Materials Database"}, "values": {"refractive_index_at_long_wavelengths": 2.41, "electronic_permittivity": 5.8, "refractive_index_at_589_nm": 2.72, "refractive_index_at_589_nm_by_polarisation": {"at 16° from a": 2.44, "at 39° from c": 2.66, "along b": 3.01}, "birefringence_at_long_wavelengths": 0.24, "birefringence_at_589_nm": 0.575, "abbe_number": null, "onset_of_direct_absorption_at_1_per_μm_eV": 2.23, "onset_above_band_gap_eV": 0.32, "onset_of_direct_absorption_at_10_per_μm_eV": 3.21, "direct_absorption_at_589_nm_per_μm": 0.34, "efficiency_of_an_ideal_solar_cell_0.5_μm_thick_by_direct_absorption_percent": 16.5}, "ground_state": {"method": "r²SCAN+rVV10", "program": "dft", "energy_above_hull_meV_per_atom": 1, "magnetic_order": "none"}, "notes_on_the_results": {"notes": ["Every transition is moved up by 0.44 eV, which makes the least direct gap 1.92 eV, as in HSE06. That is also its band gap.", "The transition across r²SCAN+rVV10's least direct gap, at Γ, is forbidden or nearly so: its Kane energy 2|p|²/m is under 0.01 eV. The first transition at that point whose mean Kane energy is 1 eV or more lies 0.34 eV higher.", "Direct absorption that is under 1 per μm, but can still matter in a thick piece, begins at the least direct gap of 1.92 eV.", "Some polarisation reaches 1 per μm at 2.13 eV, and at 2.67 eV all of them do, a spread of 0.54 eV. The first polarisation lies along b and the last nearly perpendicular to the ab plane, 90° apart.", "Up to 9 eV, the mean ε₂, smoothed by 0.1 eV, has peaks of 1.6 at 2.5 eV, 7.3 at 3.6 eV, 6.1 at 5.8 eV and 6.7 at 7.0 eV.", "Light of 589 nm lies above the direct gap, so the index there is the real part of a complex one, which we haven't tested and which can change fast with the wavelength. The mean index rises by 0.0224 from 656 to 486 nm, for an Abbe number of 76.6, which doesn't count, since the crystal absorbs at or near those wavelengths.", "Sunlight (AM1.5G) offers 16.5 mA/cm² above the band gap of 1.92 eV, of which a film 500 nm thick on a mirror, with no reflection at its front, absorbs 11.2. With only the radiative loss of a perfect absorber with that gap, a film's efficiency would be 16.5%.", "Spin–orbit coupling, which is left out, narrows the least direct gap by 0.13 eV, and may move the onsets by as much."]}, "run_times": {"this_property": ["HSE06 single point with band energies (12 atoms, 48 k-points, bands at 3 k-points): 27 s on 16 vCPUs (AMD EPYC).", "r²SCAN+rVV10 single point with independent-particle optics (12 atoms, 63 k-points, 157 bands, k·p interpolation between the k-points): 77 s on 4 vCPUs (AMD EPYC).", "r²SCAN+rVV10 single point with independent-particle optics (12 atoms, 63 k-points, 1 k-point for the optics, 29 empty bands): 36 s on 4 vCPUs (AMD EPYC).", "Together these used 15 vCPU-minutes."]}}